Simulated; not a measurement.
{"formula": "Pu2Br3F2", "space_group": "C2/m", "property": "electric field gradients and quadrupole couplings", "method": {"name": "r²SCAN+U (U = 1 eV on Pu)", "program": "dft", "known_error": "In our tests on 74 crystals, none a known magnet or with a U, 83 quadrupole couplings lay typically 10% from the measured ones, but small ones can be far off, and in four salts with nearly degenerate d orbitals Fe's Mössbauer splittings were mostly 1.6 to 3 times too large."}, "notes": ["The gradients are for atoms at rest. Vzz is the tensor's principal value of largest size. A coupling is the size of eQVzz/h, for the isotope's tabulated quadrupole moment Q (Stone, IAEA, INDC(NDS)-0833, 2021). A site's number counts its element's sites in the structure's order.", "Spin–orbit coupling is left out, which can move the gradients at and beside Pu. In our tests it moved some heavy elements' by next to nothing, and Bi's in Bi₂Se₃ by over half.", "The gradients are those of the magnetic state, whose order, uneven filling of the orbitals or slight distortion can give a site a gradient or an asymmetry that the structure's symmetry forbids. Where it makes a site's atoms differ, the largest is given. An NQR line leaves out the hyperfine field of that order, which would split it.", "The remaining notes are on the crystal's structure and ground state.", "r²SCAN+U can choose the wrong magnetic order, or give one to a crystal that really has none."], "caution": "Some of these results are doubtful; see the notes after them.", "structure": {"cell": {"a": 13.648, "b": 4.101, "c": 6.691, "beta": 98.75}, "sites": [["Pu", "4i", 0.3268, 0, 0.8009], ["Br", "2a", 0, 0, 0], ["Br", "4i", 0.1341, 0, 0.5206], ["F", "4i", 0.2463, 0, 0.111]], "relaxed_in": "r²SCAN+U (U = 1 eV on Pu)", "starting_structure": "a calculated one from the Alexandria database"}, "values": {"sites": {"Pu": {"Vzz_1e21_V_per_m2": null}, "Br1": {"Vzz_1e21_V_per_m2": -15.9, "asymmetry": 0.09, "Vzz_axis": "at 87° to its shortest bond (to Pu)", "isotope": "79Br", "quadrupole_coupling_size_MHz": 119, "highest_NQR_line_MHz": 59.5}, "Br2": {"Vzz_1e21_V_per_m2": 5.07, "asymmetry": 0.83, "Vzz_axis": "at 41° to its shortest bond (to Pu)", "isotope": "79Br", "quadrupole_coupling_size_MHz": 37.8, "highest_NQR_line_MHz": 21.0}, "F": {"Vzz_1e21_V_per_m2": -3.02, "asymmetry": 0.27}}}, "ground_state": {"method": "r²SCAN+U", "program": "dft", "energy_above_hull_meV_per_atom": 21, "magnetic_order": "ferromagnetic", "kind_of_order_is_decided_in_this_method": false}, "notes_on_the_results": {"notes": ["In 10²¹ V/m², Vzz comes out as +14.4 (asymmetry 0.41) at Pu. That isn't given as a value, since the f shell may be partly filled, and this calculation can't be relied on for which of its orbitals are filled.", "By Löwdin's projections, Br1's p orbital along the axis of Vzz holds 1.88 electrons, and the two across it 1.76 each on average; Br2's p orbital along the axis of Vzz holds 1.74 electrons, and the two across it 1.79 each on average. These counts move charge from anions to cations, so they compare only between sites with like neighbours, and to about 0.03 electron. In our tests an imbalance of under 0.2 electron followed the gradient poorly.", "Where the asymmetry is near 1, Vzz's sign and axis say little.", "The remaining notes are on the crystal's structure and ground state.", "The ground state's moments on plutonium are the spins alone, without the orbital moments that spin–orbit coupling brings. The real moments on plutonium, and their order, may be quite different, or they may vanish.", "The magnetic order is undecided, since the lowest states are too close to rank with confidence.", "An order of the f orbitals strains the crystal by up to 1.1% and shifts atoms by up to 0.07 Å, which is averaged out in the structure that is given.", "The electrons with a U may settle in several states, and this is the lowest that a search found in this cell. An order of f orbitals can distort a crystal far more here than it really does."]}, "run_times": {"this_property": ["r²SCAN+U single point with electric field gradients (7 atoms, 540 k-points, spin-polarised): 3.1 min on 16 vCPUs (Intel Xeon).", "r²SCAN+U single point (7 atoms, 540 k-points, spin-polarised): 2.2 min on 16 vCPUs (Intel Xeon).", "Together these used 86 vCPU-minutes."]}}